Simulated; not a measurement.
{"formula": "EuNiB3O7", "space_group": "Cmme", "property": "band gap", "method": {"name": "HSE06, without phonons or spin–orbit coupling", "program": "dft", "known_error": "In our tests on 44 magnetic insulators of 3d metals, HSE06 missed the measured gap, mostly an edge of absorption, by 0.7 eV on average, and was usually too wide."}, "notes": ["The least direct gap is taken within one spin.", "HSE06 can hold up moments and open a false gap in a compound that is really a metal, as many with one d electron or a mixed valence are.", "HSE06 with spin–orbit coupling isn't set up here for magnets.", "Spin–orbit coupling, which is left out, splits a partly filled f shell, and may change this gap markedly.", "Coordinates of k are in the reciprocal axes of the conventional cell.", "The remaining notes are on the crystal's structure and ground state.", "r²SCAN can make the volume of a compound of divalent Eu 5% too small. It also binds trivalent Eu too weakly, by about 0.6 eV for each Eu atom beyond its usual error, in our test against measurement.", "r²SCAN+U can choose the wrong magnetic order, or give one to a crystal that really has none."], "caution": "Some of these results are doubtful; see the notes after them.", "values": {"band_gap_eV": 0.89, "gap_type": "indirect", "valence_top_at": "Γ", "conduction_bottom_at": "zone-boundary point k = (0, 0, 0.5)", "least_direct_gap_eV": 0.94, "least_direct_gap_at": "Γ", "band_gap_with_spin_orbit_eV": null, "sizes_of_the_largest_moments_within_atomic_spheres_μB": {"Eu": 5.98, "Ni": 1.68}}, "structure": {"cell": {"a": 7.953, "b": 11.764, "c": 4.546}, "sites": [["Eu", "4e", 0.25, 0.25, 0], ["Ni", "4c", 0, 0, 0], ["B", "4b", 0.25, 0, 0.5], ["B", "8m", 0, 0.1364, 0.4573], ["O", "4g", 0, 0.25, 0.3228], ["O", "8m", 0, 0.1408, 0.7677], ["O", "16o", 0.1481, 0.0761, 0.3144]], "relaxed_in": "r²SCAN+U (U = 2.4 eV on Ni)", "starting_structure": "a guess, made by putting other elements into another crystal's structure, and relaxing or resizing it with learned potentials"}, "ground_state": {"method": "r²SCAN+U", "program": "dft", "energy_above_hull_meV_per_atom": 0, "band_gap_eV": 0.0, "magnetic_order": "ferromagnetic", "kind_of_order_is_decided_in_this_method": false}, "notes_on_the_results": {"notes": ["Both edges belong to the majority spin.", "HSE06's state is the lower of two that were found with the d or f orbitals filled differently, by 2 meV per atom.", "The structure was relaxed as a metal's, since r²SCAN+U leaves it no gap.", "The remaining notes are on the crystal's structure and ground state.", "Its Eu has a moment of about 6 μB, which marks it as trivalent, or nearly so. The real trivalent ion has no moment in its ground state, since its orbital moment, which is left out here, cancels its spin. r²SCAN+U also puts its one empty majority-spin 4f level at or just above the Fermi level, which closes any real gap or makes it far too narrow.", "The ground state's Fermi level lies about 0.3 eV below a gap of about 3.2 eV, with 2 holes between them for every 24 atoms. r²SCAN puts europium's filled 4f states too high, which often closes a gap, and then makes its magnetic order unreliable. In that functional the crystal's electrons nearly fill whole bands, so the real one may well be a semiconductor."]}, "run_times": {"this_property": ["HSE06 single point with band energies, 3 runs (24 atoms, 90 k-points, spin-polarised): from 52 s to 3.6 min (both of those: bands at 9 k-points) on 16 vCPUs, summing to 6.6 min.", "PBEsol+U single point, 2 runs (24 atoms, 12 k-points, spin-polarised): 8 to 11 s each on 4 vCPUs (Intel Xeon).", "PBEsol+U search for the lowest filling of the orbitals (24 atoms, 12 k-points, spin-polarised, light settings): 3.6 min on 4 vCPUs (Intel Xeon).", "Together these used 2.0 vCPU-hours."]}}